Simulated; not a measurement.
{"formula": "La3AgIn3Ge2", "space_group": "P-62m", "property": "optical response and colour of a metal", "method": {"name": "r²SCAN", "program": "dft", "known_error": "In our tests on 21 metals, its reflectance near 633 nm missed the measured one by 4 percentage points in the median, but by 19 to 28 in copper, TiN and AuAl₂, and in an earlier test by 38 in VN."}, "notes": ["The spectrum is that of independent particles, without local fields or spin–orbit coupling. The free electrons' damping isn't calculated, but taken as 0.1 eV. The transitions between bands are smeared by 0.1 eV, and their lifetimes, which would smooth peaks and dips, are left out.", "A reflectance is a flat surface's at normal incidence, and the colour is that of its mirror reflection in daylight. They and ε are means over polarisations. The film is free-standing and has that mean ε, and the sunlight is AM1.5G. The sphere is far smaller than the wavelength, and a value for a range is a mean over photon energy. The dip is the lowest clear local minimum from 390 to 750 nm, and its place is only rough.", "r²SCAN misplaces the f levels of La, so the transitions from or to them are unreliable.", "The lowest plasmon is taken as the first energy at which ε₁ rises through zero with an ε₂ under 2, or under 5 if that zero is sharp. The strongest peak of energy loss can lie far higher. Over 8 eV ε₁ often grazes zero, so the plasmon can be many eV wide, and another zero could have counted. Its energy hasn't been tested against measurement."], "values": {"unscreened_plasma_energy_of_free_electrons_eV": 2.53, "least_unscreened_plasma_energy_over_polarisations_eV": 2.31, "polarisation_of_plasmon_and_onset": "across c", "lowest_plasmon_eV": 12.04, "interband_onset_eV": null, "reflectance_percent": {"450 nm": 57, "550 nm": 55, "633 nm": 56, "650 nm": 56}, "permittivity_at_633_nm": {"ε1": 0.75, "ε2": 24}, "dip_in_reflectance": {"wavelength_nm": 520, "reflectance_percent": 53}, "interband_ε2": {"0.5 eV": 42, "0.75 eV": 52, "1 eV": 36, "1.25 eV": 34, "1.5 eV": 27, "2 eV": 24, "3 eV": 16, "5 eV": 6.6}, "colour_CIELAB": {"L*": 79, "a*": 2, "b*": 0, "C*": 2}, "sunlight_absorbed_by_an_opaque_piece_percent": 42, "daylight_through_a_10_nm_film_percent": 20, "width_of_hyperbolic_range_eV": 0.0, "absorption_of_a_small_sphere_in_water_um2_per_um3": {"400 to 700 nm": 13, "700 to 1350 nm": 4.3}, "mean_interband_ε2_from_800_to_2500_nm": 39}, "structure": {"cell": {"a": 7.656, "c": 4.542}, "sites": [["La", "3f", 0.4117, 0, 0], ["Ag", "1a", 0, 0, 0], ["In", "3g", 0.7576, 0, 0.5], ["Ge", "2d", "1/3", "2/3", 0.5]], "relaxed_in": "r²SCAN", "starting_structure": "a guess, made by putting other elements into a known structure and scaling its cell"}, "ground_state": {"method": "r²SCAN", "program": "dft", "energy_above_hull_meV_per_atom": 14, "magnetic_order": "none"}, "notes_on_the_results": {"notes": ["The free electrons' plasma energy is 2.53 eV (2.6 across c and 2.3 along c). The plasmon is given for light polarised across c, where the crystal conducts best. That polarisation's ε₁ first rises through zero at 0.29 eV, but with an ε₂ of 77 that is too damped to count as a plasmon. The lowest zero that is sharp, or has little loss, is the plasmon at 12.04 eV.", "Up to 8 eV, the mean ε₂ of the transitions between bands has a local peak of 56 at 0.7 eV. For light polarised across c, the ε₂ of the transitions between bands is already over 1 at 0.3 eV, the lowest energy that is looked at, so no onset is given. A clear window, in which it stays under 1 just above the plasmon, is looked for only where the plasmon lies under 5 eV.", "At 633 nm, by axis, ε is −0.86 + 27i across c and 4.0 + 18i along c. Depending on the polarisation, it reflects 59% across c and 49% along c, a contrast of 10 points.", "The absorption of a small sphere of it in water has no strong, clear peak between 0.5 and 5 eV, but rises to 82 μm² per μm³ by 5 eV. The sphere's plasmon needs ε₁ near −3.5 and a small ε₂.", "From 2.23 eV to 2.86 eV, ε₁ is negative for one polarisation and positive for another, and that is the widest of several such stretches. But to count as hyperbolic it has to be larger in size than ε₂ in both, and no such range is 0.05 eV wide. Within that stretch it comes nearest at 2.65 eV, where ε is −5.3 + 21i across c and 4.0 + 16i along c."]}, "run_times": {"this_property": ["r²SCAN single point with independent-particle optics (9 atoms, 360 k-points, 161 bands, k·p interpolation between the k-points): 1.7 min on 4 vCPUs (AMD EPYC)."]}}